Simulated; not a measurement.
{"formula": "Co2Ni5", "space_group": "C2/c", "property": "relaxed structure and formation energy", "method": {"name": "r²SCAN", "program": "dft", "known_error": "On magnetic metals in our tests, it missed measured formation enthalpies by 0.08 eV per atom and volumes by 2% on average. Its competing phases and elements may have used one too. Put on one zero, their energies agreed within 0.13 meV per atom in nine of ten, but about one magnetic run in fifty ended in another state."}, "notes": ["A learned potential took the relaxation's first steps, and DFT finished it. No distortion of lower symmetry was looked for, except any that an order of spins or orbitals brings, so the crystal may be unstable against one.", "The hull is built from a list of measured and predicted phases of these elements, in the same method. Most of those were relaxed by a learned potential and then loosely by DFT, which in a few left the potential's cell as it was.", "In our tests the cohesive energies of 22 transition metals missed by 0.4 eV per atom on average, and a compound carries its elements' errors in proportion.", "The states at the Fermi level are averaged over about 0.1 eV.", "A label such as Ni1 counts that element's sites, in the structure's order.", "The formation energy is relative to ferromagnetic fcc Co (lower in r²SCAN than its usual form) and ferromagnetic fcc Ni.", "Our list of phases has no other structure of this formula, so none was compared.", "r²SCAN puts the magnetic metals Cr, Fe and Co too low in energy beside many of their compounds, so one that has been made can seem unstable, most of all where that element is among its competing phases. In our tests, the formation energies of CoSb, Co₂P, Zr₂Co, HfCo₂, FeGe, FeSi and Cr₃Si lay about 0.1 to 0.2 eV per atom above measured ones, but those of Pt's alloys with Cr or Fe (CrPt₃, FePt, FePt₃ and Fe₃Pt) lay about as far below.", "r²SCAN can give a metal moments that are too large, or that the real one lacks, and can choose the wrong order."], "structure": {"cell": {"a": 10.898, "b": 4.296, "c": 6.332, "beta": 93.09}, "sites": [["Co", "8f", 0.0707, 0.161, 0.1068], ["Ni", "4e", 0, 0.6614, 0.25], ["Ni", "8f", 0.1415, 0.337, 0.4649], ["Ni", "8f", 0.2142, 0.1643, 0.8217]], "relaxed_in": "r²SCAN", "before_relaxation": {"source": "a calculated one from the Alexandria database", "space_group": "C2/c", "cell": {"a": 11.027, "b": 4.33, "c": 6.404, "beta": 93.29}, "sites": [["Co", "8f", 0.0709, 0.1636, 0.1067], ["Ni", "4e", 0, 0.665, 0.25], ["Ni", "8f", 0.1411, 0.3352, 0.464], ["Ni", "8f", 0.2144, 0.1653, 0.8219]]}}, "values": {"formation_energy_eV_per_atom": 0.016, "energy_above_hull_meV_per_atom": 30, "cohesive_energy_eV_per_atom": 4.66, "band_gap_eV": 0.0, "states_at_fermi_level_per_eV_per_atom": 1.1, "unenhanced_sommerfeld_coefficient_mJ_per_K2_per_mol_of_atoms": 2.58, "density_g_per_cm3": 9.23, "volume_Å3_per_atom": 10.57, "magnetic_order": "ferromagnetic", "kind_of_order_is_decided_in_this_method": true, "net_moment_μB_per_formula_unit": 7.43, "dimensions_of_bonding": 3, "is_polar": false, "nearest_neighbours_Å": {"Co–Co": 2.43, "Ni–Ni": 2.44, "Co–Ni": 2.45}, "neighbours": {"Co": "2 Co at 2.43 and 2.44 Å and 10 Ni at 2.45 to 2.48 Å [anticuboctahedron]", "Ni1": "6 Ni (4 at 2.44 and 2 at 2.47 Å) and 6 Co at 2.47 Å [anticuboctahedron]", "Ni2": "8 Ni at 2.44 to 2.50 Å and 4 Co at 2.45 to 2.48 Å [anticuboctahedron]", "Ni3": "3 Co (2 at 2.45 and 1 at 2.48 Å) and 9 Ni (3 at 2.46, 5 at 2.47 and 1 at 2.48 Å) [anticuboctahedron]"}, "lowest_mixture_of_other_formulas": [{"formula": "CoNi8", "space_group": "I4/mmm", "share_of_atoms": 0.551, "formation_energy_eV_per_atom": -0.007, "structure_is_from": "Alexandria"}, {"formula": "CoNi", "space_group": "Pmma", "share_of_atoms": 0.449, "formation_energy_eV_per_atom": -0.024, "structure_is_from": "our own calculations"}], "energy_above_that_mixture_meV_per_atom": 30}, "notes_on_the_results": {"notes": ["The relaxed crystal is itself among the listed phases, one from Alexandria."]}, "run_times": {"relaxation_and_ground_state": ["The learned potential PET-OMat, first guess at the structure, which DFT may not use (14 atoms): 11 s on 4 vCPUs (AMD EPYC).", "r²SCAN single point, 15 runs: from 13 s (14 atoms, 72 k-points, spin-polarised) to 5.7 min (28 atoms, 324 k-points, spin-polarised) on 4 vCPUs, summing to 36 min.", "r²SCAN single point, 3 runs (spin-polarised, light settings): from 4 s (28 atoms, 150 k-points) to 6 s (56 atoms, 90 k-points) on one H100 GPU, summing to 14 s.", "r²SCAN relaxation, 5 runs (spin-polarised): from 24 s (14 atoms, 288 k-points, 5 steps) to 56 s (28 atoms, 140 k-points, 6 steps) on 16 vCPUs (AMD EPYC), summing to 3.6 min.", "r²SCAN single point, with its SCF unconverged, 4 runs (14 atoms, 300 k-points, spin-polarised, light settings): 12 to 26 min each on 4 vCPUs, summing to 70 min.", "r²SCAN single point, 5 runs (spin-polarised, light settings): from 16 s (28 atoms, 150 k-points) to 3.1 min (14 atoms, 300 k-points) on one H100 GPU, summing to 6.6 min.", "r²SCAN single point, 2 runs (14 atoms, 300 k-points, spin-polarised, light settings): 3.4 to 4.2 min each on 16 vCPUs (AMD EPYC).", "r²SCAN single point, 14 runs (spin-polarised, light settings): from 79 s (14 atoms, 300 k-points) to 31 min (28 atoms, 150 k-points) on 4 vCPUs, summing to 2.0 h.", "r²SCAN single point, 3 runs (14 atoms, 300 k-points, spin-polarised, light settings): 3.4 to 5.4 min each on 32 vCPUs, summing to 13 min.", "r²SCAN single point with band energies (14 atoms, 600 k-points, bands at 215 k-points, spin-polarised): 2.5 min on 4 vCPUs (Intel Xeon 6975P-C).", "r²SCAN single point with band energies (14 atoms, 600 k-points, bands at 214 k-points, spin-polarised): 37 s on 16 vCPUs (AMD EPYC).", "Together these used 25 vCPU-hours and 6.8 min of an H100."]}}